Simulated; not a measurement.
{"formula": "InV2O6", "space_group": "C2", "property": "piezoelectric response", "method": {"name": "r²SCAN+U (U = 1 eV on V), from the Berry phases and stresses of strained cells, the Born charges and the vibrations at Γ, at 0 K", "program": "dft", "known_error": "In our tests of r²SCAN on three crystals like wurtzite, d₃₃ was 2 to 20% from the measured one, and a soft crystal's coefficients, or those whose electrons' and atoms' parts largely cancel, can be much further off; none of those tests was on a magnet."}, "notes": ["The remaining notes are on the crystal's structure and ground state.", "r²SCAN+U can choose the wrong magnetic order, or give one to a crystal that really has none.", "A U can give moments to a compound with one d electron that really has none, as it does the metal SrVO₃, and VO₂, whose ions really pair.", "With a U, an order of the d orbitals can distort a crystal far more than it really does."], "caution": "Some of these results are doubtful; see the notes after them.", "values": {"largest_longitudinal_e_C_per_m2": null, "largest_longitudinal_d_pC_per_N": null, "largest_shear_d_pC_per_N": null, "size_of_hydrostatic_d_pC_per_N": null, "largest_longitudinal_g_mV_m_per_N": null, "largest_thickness_coupling_k2_percent": null, "largest_shear_thickness_coupling_k2_percent": null, "largest_clamped_film_e31f_C_per_m2": null, "largest_harvesting_figure_GPa": null, "e_C_per_m2": null, "d_pC_per_N": null}, "structure": {"cell": {"a": 4.894, "b": 8.614, "c": 4.609, "beta": 91.53}, "sites": [["In", "2a", 0, 0, 0], ["V", "2b", 0, 0.3445, 0.5], ["V", "2b", 0, 0.6643, 0.5], ["O", "4c", 0.1394, 0.4908, 0.2685], ["O", "4c", 0.1798, 0.1744, 0.2826], ["O", "4c", 0.1848, 0.8215, 0.2751]], "relaxed_in": "r²SCAN+U (U = 1 eV on V)", "starting_structure": "a calculated one from the Alexandria database"}, "ground_state": {"method": "r²SCAN+U", "program": "dft", "energy_above_hull_meV_per_atom": 57, "magnetic_order": "ferromagnetic"}, "notes_on_the_results": {"notes": ["No reliable coefficients were found. A vibration at Γ is imaginary, at 142i cm⁻¹, so in r²SCAN+U the crystal would distort, unless zero-point motion or heat holds it. The response to a strain is given only at a minimum. That vibration's kinetic energy is 81% V and 17% O. Moving the atoms along the vibration at 142i cm⁻¹ would lower the space group to P1.", "The remaining notes are on the crystal's structure and ground state.", "The crystal's relaxation began in space group P-31m with 9 atoms in the primitive cell, and didn't keep that symmetry."]}, "run_times": {"this_property": ["r²SCAN+U finite-difference Γ-point phonons with their ground state (9 atoms, 448 k-points, spin-polarised): 6.0 min on 16 vCPUs (AMD EPYC).", "r²SCAN+U single point with Berry-phase polarisation, 28 runs (9 atoms, 8×8×8 k-mesh, spin-polarised): 12 to 33 s each on 16 vCPUs (AMD EPYC), summing to 12 min.", "HSE06 single point (9 atoms, 90 k-points, spin-polarised): 1.9 min on 16 vCPUs (AMD EPYC).", "HSE06 DFPT permittivity and Born charges with their ground state (9 atoms, 90 k-points, further k-points of its own for the field's response, spin-polarised): 4.3 min on 16 vCPUs (AMD EPYC).", "Together these used 6.4 vCPU-hours."]}}